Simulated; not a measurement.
{"formula": "C3H8Cl5N2NaO2Os", "space_group": "P-1", "property": "surface energy and band edges", "of": {"face": "(1 0 0)", "termination": "H, with H at 0.66 Å, C (out of CHN) at 0.98 Å, N (out of HNClO) at 1.27 Å, Cl at 1.59 Å, C at 2.14 Å, HClO (out of HNClO) at 2.29 Å, H at 2.40 Å, HN (out of CHN) at 2.55 Å, C at 3.11 Å, NaOs at 3.40 Å and H at 4.14 Å beneath it as cut"}, "method": {"name": "r²SCAN+rVV10 on a slab, with HSE06 for the band edges that are marked so", "program": "dft", "known_error": "Magnets with a gap are untested, and on ten faces of other crystals ionisation energies were on average 0.8 eV too low in r²SCAN and 0.4 eV off in HSE06, and up to 1.7 and 1.1 too low."}, "notes": ["The slab was started in the crystal's magnetic order, and no other was tried at the face.", "Layers, chains or molecules can stay where the learned potential left them, with forces under the limit, so the outer atoms' moves are unsure.", "The moments are sizes, for each element's outermost atoms, however deep those lie. Each is within a sphere whose radius is about 0.4 of its atom's shortest bond, so a change in that bond at the face changes the value by that alone.", "The cut isn't flat, but goes round some atoms.", "The cut breaks 2.2 Na–O (2.39 Å) bonds per nm², besides 2.2 H–Cl (2.32 Å) contacts, for the two new faces together.", "The slab's atoms weren't shaken in DFT, so any distortion that orders the orbitals at the face may have been missed. In our tests with a U on six faces whose ions have a choice of orbitals, shaking lowered two surface energies, by 12 and 23%.", "The slab is bare and stoichiometric. A learned potential (PET-OMat) chose its cut and starting positions, from which r²SCAN+rVV10 relaxed it, with its middle held. A reconstruction may have been missed.", "The values leave out spin–orbit coupling.", "The remaining notes are on the crystal's structure and ground state.", "Without a U, the gap in r²SCAN+rVV10 of a compound with moments on an open d shell can be several times too narrow.", "The magnetic orders were compared without spin–orbit coupling, which is strong on Os, and can change which is lowest.", "r²SCAN+rVV10 can choose the wrong magnetic order, or give one to a crystal that really has none."], "caution": "Some of these results are doubtful; see the notes after them.", "values": {"surface_energy_J_per_m2": 0.22, "ionisation_energy_eV": 5.34, "electron_affinity_eV": 4.71, "ionisation_energy_hse06_eV": 6.1, "electron_affinity_hse06_eV": 4.35, "gap_at_face_eV": 0.63, "tensile_surface_stress_averaged_over_directions_N_per_m": 0.0, "outer_atoms_move_out_from_slab_middle_A": {"H": -1.41}, "moment_within_spheres_of_topmost_atoms_μB": {"Os": 0.96}, "their_moment_within_spheres_in_the_crystal_μB": {"Os": 0.94}}, "structure": {"cell": {"a": 6.468, "b": 6.711, "c": 13.463, "alpha": 95.71, "beta": 91.5, "gamma": 95.03}, "sites": [["Na", "2i", 0.248, 0.4515, 0.0217], ["Os", "2i", 0.2586, 0.1953, 0.2649], ["C", "2i", 0.059, 0.2461, 0.5622], ["C", "2i", 0.1211, 0.7299, 0.4922], ["C", "2i", 0.2088, 0.2186, 0.4916], ["O", "2i", 0.0826, 0.7386, 0.9973], ["O", "2i", 0.4584, 0.3516, 0.8912], ["N", "2i", 0.0762, 0.7459, 0.5887], ["N", "2i", 0.1256, 0.2246, 0.3993], ["H", "2i", 0.0764, 0.248, 0.642], ["H", "2i", 0.0988, 0.8419, 0.0536], ["H", "2i", 0.1171, 0.8066, 0.9389], ["H", "2i", 0.1709, 0.7285, 0.6482], ["H", "2i", 0.274, 0.6998, 0.4682], ["H", "2i", 0.3697, 0.1928, 0.5009], ["H", "2i", 0.4489, 0.3974, 0.8252], ["H", "2i", 0.4768, 0.2095, 0.8786], ["Cl", "2i", 0.0272, 0.0225, 0.7985], ["Cl", "2i", 0.0863, 0.4639, 0.2167], ["Cl", "2i", 0.4195, 0.1438, 0.1088], ["Cl", "2i", 0.4344, 0.9375, 0.3171], ["Cl", "2i", 0.4677, 0.5673, 0.6751]], "relaxed_in": "r²SCAN+rVV10", "starting_structure": "a measured one from the Crystallography Open Database", "slab": {"atoms": 264, "thickness_A": 19.3, "surface_cell": {"a": 13.46, "b": 13.42, "gamma": 84.3}}}, "ground_state": {"method": "r²SCAN+rVV10", "program": "dft", "energy_above_hull_meV_per_atom": 174, "magnetic_order": "antiferromagnetic"}, "notes_on_the_results": {"notes": ["Relaxing moves H atoms by up to 2.1 Å, so the values are of a face that has rearranged, and may no longer end as it was cut.", "Another cut of this face gives 0.26 J/m²."]}, "run_times": {"this_property": ["The learned potential PET-OMat, first guess at the structure, which DFT may not use (88 atoms): 35 s on 4 vCPUs (AMD EPYC).", "The learned potential PET-OMat, screening and relaxations of candidate slabs, 5 runs: from 10 s (at most 96 atoms) to 29 min (at most 200 atoms, 6 faces) on 16 vCPUs (AMD EPYC), summing to 54 min.", "r²SCAN+rVV10 relaxation in a fixed cell, 7 runs (spin-polarised, cell with vacuum): from 3.8 min (88 atoms, 9 k-points, 18 steps) to 12 min (176 atoms, 4 k-points, 17 steps) on 16 vCPUs (AMD EPYC), summing to 52 min.", "r²SCAN+rVV10 relaxation in a fixed cell, 2 runs (264 atoms, spin-polarised, cell with vacuum): 9.0 min (4 k-points, 7 steps) and 20 min (9 k-points, 8 steps) on 32 vCPUs (Intel Xeon).", "r²SCAN+rVV10 single point, 15 runs (spin-polarised): from 51 s (88 atoms, 4 k-points, cell with vacuum) to 8.6 min (264 atoms, 9 k-points, cell with vacuum) on 16 vCPUs, summing to 52 min.", "r²SCAN+rVV10 single point (264 atoms, 25 k-points, spin-polarised, cell with vacuum): 15 min on 32 vCPUs (Intel Xeon).", "r²SCAN+rVV10 single point with band energies, 5 runs (spin-polarised): from 21 s (88 atoms, 8 k-points, bands at 1 k-point) to 14 min (264 atoms, 9 k-points, bands at 14 k-points, cell with vacuum) on 16 vCPUs (AMD EPYC), summing to 32 min.", "r²SCAN+rVV10 single point with band energies (264 atoms, 25 k-points, bands at 14 k-points, spin-polarised, cell with vacuum): 20 min on 32 vCPUs (Intel Xeon).", "HSE06 single point with band energies (88 atoms, 4 k-points, bands at 5 k-points, spin-polarised): 5.5 min on 32 vCPUs (Intel Xeon).", "HSE06 single point, 4 runs (spin-polarised, cell with vacuum): from 4.2 min (88 atoms, 4 k-points) to 35 min (176 atoms, 4 k-points) on 16 vCPUs (AMD EPYC), summing to 70 min.", "Together these used 106 vCPU-hours.", "These runs were for 4 cuts of its faces together."]}}